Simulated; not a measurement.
{"formula": "C6H3Br3O2", "space_group": "P2_12_12_1", "property": "band gap", "method": {"name": "HSE06, without phonons or spin–orbit coupling, but for the values that name the coupling", "program": "dft", "known_error": "In our tests on crystals of molecules or rare-gas atoms, HSE06's gap was 2 to 4.6 eV narrower than our G₀W₀'s and 3.8 narrower than one measured band gap, though 0.3 above one edge of absorption."}, "values": {"band_gap_eV": 4.2, "gap_type": "direct", "valence_top_at": "Γ", "conduction_bottom_at": "Γ", "least_direct_gap_eV": 4.2, "band_gap_with_spin_orbit_eV": 4.19}, "structure": {"cell": {"a": 4.037, "b": 12.765, "c": 15.294}, "sites": [["C", "4a", 0.0254, 0.0974, 0.1464], ["C", "4a", 0.0686, 0.077, 0.9912], ["C", "4a", 0.1132, 0.4837, 0.5064], ["C", "4a", 0.1378, 0.1335, 0.0664], ["C", "4a", 0.1561, 0.5046, 0.3477], ["C", "4a", 0.2233, 0.4496, 0.4246], ["H", "4a", 0.1192, 0.4608, 0.6302], ["H", "4a", 0.1255, 0.595, 0.7757], ["H", "4a", 0.2162, 0.7955, 0.5629], ["O", "4a", 0.1842, 0.4251, 0.5767], ["O", "4a", 0.2424, 0.5289, 0.7687], ["Br", "4a", 0.0431, 0.6781, 0.9164], ["Br", "4a", 0.1241, 0.1728, 0.2496], ["Br", "4a", 0.2404, 0.125, 0.8831]], "relaxed_in": "r²SCAN+rVV10", "starting_structure": "a measured one from the Crystallography Open Database"}, "ground_state": {"method": "r²SCAN+rVV10", "program": "dft", "energy_above_hull_meV_per_atom": 230, "band_gap_eV": 3.31, "magnetic_order": "none"}, "notes_on_the_results": {"notes": ["The gap with spin–orbit coupling is HSE06's, less the 0.01 eV that the coupling takes from the gap in r²SCAN on this structure."]}, "run_times": {"this_property": ["HSE06 single point with band energies (56 atoms, 10 k-points, bands at 7 k-points): 66 s on 32 vCPUs (Intel Xeon).", "r²SCAN single point (56 atoms, 12 k-points): 35 s on 4 vCPUs (Intel Xeon).", "r²SCAN single point (56 atoms, 60 k-points): 39 s on 16 vCPUs (Intel Xeon).", "r²SCAN single point with band energies, 2 runs (56 atoms, 12 k-points): 18 s (bands at 4 k-points) and 46 s (bands at 45 k-points) on 16 vCPUs (Intel Xeon).", "r²SCAN+SOC single point with band energies (56 atoms, 12 k-points, with a search for the band edges over many further k-points): 8.2 min on 16 vCPUs (Intel Xeon).", "Together these used 3.3 vCPU-hours.", "Of these, the runs added for a study of the band edges with spin–orbit coupling (methods run: r²SCAN, r²SCAN+SOC) used 2.7 vCPU-hours.", "A calculation may also rest on runs that weren't added for it."]}}